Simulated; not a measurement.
{"formula": "Ba3AgNb2O9", "space_group": "C2/m", "property": "altermagnetism and spin splitting", "method": {"name": "r²SCAN", "program": "dft", "known_error": "Its classing of a given order agreed with a second analysis for all 137 antiferromagnets in our tests, so it is as sure as the calculated order and structure."}, "notes": ["The remaining notes are on the crystal's structure and ground state.", "r²SCAN can choose the wrong magnetic order, or give one to a crystal that really has none."], "caution": "The crystal's structure or ground state is in some doubt; see the notes after the results.", "structure": {"cell": {"a": 10.348, "b": 5.785, "c": 7.293, "beta": 93.5}, "sites": [["Ag", "2a", 0, 0, 0], ["Ba", "2c", 0, 0, 0.5], ["Ba", "4i", 0.3318, 0, 0.1657], ["Nb", "4i", 0.3383, 0, 0.6694], ["O", "2d", 0, 0.5, 0.5], ["O", "4f", 0.25, 0.25, 0.5], ["O", "4i", 0.1952, 0, 0.8164], ["O", "8j", 0.0743, 0.2591, 0.1888]], "relaxed_in": "r²SCAN", "starting_structure": "a calculated one from the Alexandria database"}, "values": {"is_altermagnet": false, "largest_spin_moment_within_a_sphere_μB": 0.47}, "ground_state": {"method": "r²SCAN", "program": "dft", "energy_above_hull_meV_per_atom": 24, "magnetic_order": "antiferromagnetic"}, "notes_on_the_results": {"notes": ["In the calculated order, spins are opposed in all of the Ag–Ag pairs at 5.78 Å and in half at 5.93 Å. The real crystal's pattern can be another.", "It isn't an altermagnet, since a translation takes one spin's atoms to the other's, which makes the two spins' bands the same at every k-point. None of the orders that were searched is one.", "The remaining notes are on the crystal's structure and ground state.", "The crystal's relaxation began in space group P-3m1 with 15 atoms in the primitive cell, and didn't keep that symmetry.", "Without a U, the gap in r²SCAN of a compound with moments on an open d shell can be several times too narrow."]}}